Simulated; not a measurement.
{"formula": "Na3Sb", "space_group": "P6_3/mmc", "property": "Seebeck coefficient against doping and temperature", "of": {"carriers": "holes"}, "method": {"name": "Boltzmann equation at a constant relaxation time, on HSE06's bands with spin–orbit coupling, as our own script fitted them to its levels and r²SCAN's", "program": "The DFT code and BoltzTraP2 26.3.1", "known_error": "In our tests on 16 doped crystals with gaps under 1 eV in r²SCAN, it missed 66 measured coefficients by 20 μV/K in the median, and nine in ten by under 70. Our checks add no k-points between the lines that a note describes, so a value can occasionally be off by several times what they show, above all where many bands cross near an edge, as in a supercell."}, "notes": ["Each mass is that of one parabolic band with as many holes and the same conductivity or Seebeck coefficient. Those are of the holes alone, and count the undoped crystal's own among them.", "The values without an axis are for grains of all orientations side by side.", "While one sign of carrier conducts, the coefficient depends on how the relaxation time changes with energy, and not on its length. The second set of values has scattering in proportion to the density of states, which in doped crystals missed measurements by more, nearly always falling short, and sometimes had the wrong sign.", "Doping only moves the Fermi level in the static crystal's bands, which is crude at 10²¹ per cm³. Phonon drag and polarons are left out, and whether the crystal can be so doped or so heated isn't calculated.", "The remaining notes are on the crystal's structure and ground state.", "Without spin–orbit coupling, a narrow gap in r²SCAN+rVV10 of a compound of Sb, Te, Hg or Tl can be too wide as well as too narrow.", "With spin–orbit coupling a gap in r²SCAN+rVV10 is usually too narrow, so it needn't be nearer the real one than the gap without."], "caution": "Some of these results are doubtful; see the notes after them.", "values": {"net_doping_per_cm3": [1e+18, 1e+19, 1e+20, 1e+21], "seebeck_coefficient_microvolt_per_K": {"300 K": [451, 261, 125, 56], "600 K": [603, 407, 232, 103], "900 K": [500, 488, 301, 143]}, "seebeck_coefficient_with_scattering_by_density_of_states_microvolt_per_K": {"300 K": [367, 176, 34, 26], "600 K": [484, 293, 120, 46], "900 K": [-436, 314, 188, 67]}, "seebeck_coefficient_by_axis_microvolt_per_K": {"a": {"300 K": [447, 257, 120, 54], "600 K": [596, 400, 225, 100], "900 K": [538, 482, 295, 139]}, "c": {"300 K": [515, 325, 181, 67], "600 K": [667, 470, 283, 120], "900 K": [293, 529, 340, 161]}}, "conductivity_over_relaxation_time_1e18_per_ohm_m_s": {"300 K": [0.044, 0.41, 2.9, 20], "600 K": [0.028, 0.28, 2.5, 20], "900 K": [0.027, 0.23, 2.2, 18]}, "conductivity_over_relaxation_time_by_axis_1e18_per_ohm_m_s": {"a": {"300 K": [0.063, 0.59, 4.0, 26], "600 K": [0.038, 0.37, 3.3, 25], "900 K": [0.034, 0.3, 2.8, 23]}, "c": {"300 K": [0.0074, 0.074, 0.76, 9.4], "600 K": [0.0083, 0.083, 0.85, 9.3], "900 K": [0.013, 0.087, 0.87, 8.9]}}, "undoped_seebeck_coefficient_microvolt_per_K": {"600 K": -566, "900 K": -390}, "undoped_seebeck_coefficient_with_scattering_by_density_of_states_microvolt_per_K": {"600 K": -711, "900 K": -464}, "undoped_seebeck_coefficient_by_axis_microvolt_per_K": {"a": {"600 K": -495, "900 K": -344}, "c": {"600 K": -715, "900 K": -481}}, "undoped_conductivity_over_relaxation_time_1e18_per_ohm_m_s": {"600 K": 0.00097, "900 K": 0.03}, "undoped_conductivity_over_relaxation_time_by_axis_1e18_per_ohm_m_s": {"a": {"600 K": 0.00099, "900 K": 0.03}, "c": {"600 K": 0.00094, "900 K": 0.03}}, "undoped_carriers_of_each_sign_per_cm3": {"600 K": 4000000000000000.0, "900 K": 1.4e+17}, "fermi_level_below_the_valence_band_top_eV": {"300 K": [-0.07, -0.01, 0.07, 0.24], "600 K": [-0.22, -0.1, 0.03, 0.22], "900 K": [-0.4, -0.23, -0.04, 0.2]}, "conductivity_mass_in_electron_masses": {"300 K": [0.64, 0.68, 0.96, 1.4], "600 K": [1.0, 1.0, 1.1, 1.4], "900 K": [1.2, 1.2, 1.3, 1.5]}, "seebeck_mass_in_electron_masses": {"300 K": [0.72, 0.75, 1.0, 1.9], "600 K": [1.2, 1.2, 1.4, 1.9], "900 K": [1.5, 1.5, 1.6, 1.9]}, "highest_power_factor_over_relaxation_time_1e10_W_per_m_K2_s": {"300 K": 7.0, "600 K": 21, "900 K": 37}, "doping_at_that_power_factor_per_cm3": {"300 K": 6e+20, "600 K": 8e+20, "900 K": 1e+21}, "seebeck_coefficient_at_that_power_factor_microvolt_per_K": {"300 K": 75, "600 K": 117, "900 K": 143}, "with_a_coefficient_of_at_least_100_microvolt_per_K": {"highest_power_factor_over_relaxation_time_1e10_W_per_m_K2_s": {"300 K": 5.8}, "doping_at_that_power_factor_per_cm3": {"300 K": 2e+20}, "seebeck_coefficient_at_that_power_factor_microvolt_per_K": {"300 K": 101}}, "gap_of_these_bands_eV": 0.85}, "structure": {"cell": {"a": 5.305, "c": 9.436}, "sites": [["Na", "2b", 0, 0, 0.25], ["Na", "4f", "1/3", "2/3", 0.5832], ["Sb", "2c", "1/3", "2/3", 0.25]], "relaxed_in": "r²SCAN+rVV10", "starting_structure": "a measured one from the Crystallography Open Database"}, "ground_state": {"method": "r²SCAN+rVV10", "program": "dft", "energy_above_hull_meV_per_atom": 0, "magnetic_order": "none"}, "notes_on_the_results": {"notes": ["The bands are r²SCAN's, corrected by a fit to HSE06's own levels at 38 k-points. Near the edges the fit misses a point that is left out of it by about 2 meV, on average.", "The bands have a gap of 0.85 eV, against a gap of 0.85 eV in r²SCAN with spin–orbit coupling.", "Within 0.3 eV of their top, the valence bands have maxima at Γ (one valley) and at Γ (one valley, 0.15 eV lower).", "The sums count the calculated bands' states within 1.2 eV of the band edges, with BoltzTraP2's limit on the Fermi function's argument (fd._FD_XMAX) set to 60. For the second set, our script finds the mean squared velocity at each energy in bins of 0.005 meV, on up to eight randomly shifted k-meshes.", "BoltzTraP2 interpolated the bands from 142 k-points that symmetry leaves distinct, and misses further points near the edges by about 1 meV. The crystal's lattice planes lie up to 9.4 Å apart, so each k-point near a band edge was put on a line of 16 across the zone, at right angles to those planes. As a check, the sums were repeated with lines of half as many, and with a Fourier series that is smoother from one line to the next, each time with other random shifts. That changes the given tables of Seebeck coefficients and conductivities by 2% or less, with a coefficient's size taken as at least 86 μV/K and at most 500.", "The undoped crystal's own electrons and holes change the coefficient by 10 μV/K or more up to 10¹⁸ per cm³ at 900 K, and the second set's often at heavier doping and lower temperature too. Those values hang on the gap, and on giving electrons and holes the same relaxation time.", "The undoped values hang on the gap, and the coefficient above all on the assumption that electrons and holes have the same relaxation time. At 600 K they hold only for a perfect crystal, since a real one's defects can outnumber so few carriers. At 300 K so few carriers cross the gap that they aren't given.", "The highest power factor is sought among the dopings of 10¹⁷ to 10²¹ per cm³ that give the coefficient the carriers' own sign, and leave the Fermi level within 0.5 eV of the gap. At 900 K it is still rising at one of those limits. At 300 K its coefficient is under 100 μV/K in size, so the carriers' own conduction of heat would leave a poor thermoelectric."]}, "run_times": {"this_property": ["r²SCAN single point, 2 runs (8 atoms): 5 s (75 k-points) and 6 s (196 k-points) on 4 vCPUs (Intel Xeon).", "r²SCAN single point with band energies, 2 runs (8 atoms, 75 k-points): 4 s (bands at 3 k-points) and 7 s (bands at 48 k-points) on 4 vCPUs (Intel Xeon).", "r²SCAN+SOC single point with band energies, 3 runs (8 atoms, 75 k-points): from 6 s (bands at 16 k-points) to 9 s (bands at 35 k-points) on 16 vCPUs (AMD EPYC), summing to 24 s.", "r²SCAN+SOC single point with band energies, 3 runs (8 atoms, 75 k-points): from 11 s to 13 s (both of those: bands at 3 k-points) on 4 vCPUs (AMD EPYC), summing to 37 s.", "Gaussian-process model of a hybrid's correction to the bands, 3 runs: 1 s each on 4 vCPUs (AMD EPYC), summing to 3 s.", "HSE06+SOC single point with band energies, 2 runs (8 atoms, 32 k-points, light settings): 90 s (bands at 12 k-points) and 1.9 min (bands at 18 k-points) on 16 vCPUs (AMD EPYC).", "r²SCAN+SOC single point with band energies (8 atoms, 75 k-points, bands at 95 k-points): 30 s on 16 vCPUs (Intel Xeon).", "BoltzTraP2, band interpolation and Boltzmann transport, 3 runs (8 atoms, 7 bands): from 17 s (142 irreducible k-points) to 22 s (110 irreducible k-points) on 4 vCPUs (AMD EPYC), summing to 59 s.", "BoltzTraP2, band interpolation and search for valleys (8 atoms, 7 bands, 53 irreducible k-points): 7 s on 4 vCPUs (AMD EPYC).", "Together these used 77 vCPU-minutes."]}}